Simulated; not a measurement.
{"formula": "Mg2ZnWO6", "space_group": "R3", "property": "Bader charges", "method": {"name": "r²SCAN, with Bader's analysis of the density", "program": "our DFT code", "known_error": "In our tests on over 100 crystals, our DFT code's and VASP's mean charges of an element differed by 0.01 e in the median, and by about 0.3 e at most, in perchlorates, where our DFT code's match a calculation with all the electrons."}, "notes": ["Sites are numbered by element in the order of the structure's list, and are given only where an element's atoms differ by 0.05 e or more.", "A Bader charge is not an oxidation state: in a salt it's usually smaller, and in an alloy it also counts how the atoms share the space.", "Our own script averages the atoms' charges, and gives any maximum of the density on a bond between two like atoms of a non-metal or metalloid to those atoms.", "The values leave out spin–orbit coupling.", "The remaining notes are on the crystal's structure and ground state.", "In a wide-gap oxide of Ti, V, Nb, Ta, Mo or W, the gap in r²SCAN is typically 0 to 15% below the measured edge of absorption, by our tests."], "values": {"mean_charges_e": {"Mg": 1.76, "Zn": 1.36, "W": 3.12, "O": -1.34}, "charges_of_unlike_sites_e": {"O1": -1.28, "O2": -1.39}, "mean_basin_volumes_Å3": {"Mg": 4.6, "Zn": 9.8, "W": 8.7, "O": 13.2}}, "structure": {"cell": {"a": 5.15, "c": 13.976}, "sites": [["Mg", "3a", 0, 0, 0], ["Mg", "3a", 0, 0, 0.5006], ["Zn", "3a", 0, 0, 0.2306], ["W", "3a", 0, 0, 0.7047], ["O", "9b", 0.0043, 0.3597, 0.4318], ["O", "9b", 0.0024, 0.7109, 0.6071]], "relaxed_in": "r²SCAN", "starting_structure": "a calculated one from the Alexandria database"}, "ground_state": {"method": "r²SCAN", "program": "our DFT code", "energy_above_hull_meV_per_atom": 38, "magnetic_order": "none"}, "run_times": {"this_property": ["Our DFT code, r²SCAN single point with Bader charges (10 atoms, 7×7×7 k-mesh): 17 s on 4 vCPUs (AMD EPYC)."]}}